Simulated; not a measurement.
{"material": "monolayer MoSi₂N₄ on As(0001)", "family": "contacts to monolayer semiconductors", "design": {"channel": "MoSi2N4", "contact": "As", "face": null}, "system": "monolayer MoSi₂N₄ on As(0001)", "channel": "MoSi₂N₄", "contact": "As", "contact_structure": "arsenic type", "contact_face": "(0001)", "method": "One unstrained sheet on a slab of the contact, relaxed in r²SCAN+rVV10 by our DFT code, with 0.1 eV of Gaussian smearing, from a structure that the learned potential PET-MAD had chosen and relaxed. The free sheet's HSE06 band edges, with spin–orbit shifts from r²SCAN in VASP, are placed by the electrostatic potential at the sheet's innermost atoms. The values are the cells' weighted mean.", "check_against_measurements": {"summary": "Against published spectra of 18 monolayers on clean conductors (such as those of Bruix et al.), hole barriers were 0.20 eV off (root mean square, and 0.64 at worst), and the change from one channel to another 0.13 eV off, while three monolayer transistors' electron barriers (Xing et al. and Liu et al.) were 0.16 to 0.63 eV under the calculated ones. The change from one contact to another is much less sure: in those spectra it was 0.23 eV off, no better than predicting no change (0.20), and in devices, mostly of thicker flakes that were calculated as one sheet, it was 0.34 eV off against 0.42, a gain that rests on one laboratory's series, with only 5 of 14 large calculated changes measured at half their size or more. One more measured contact gave no result, as its relaxation didn't settle. A later comparison, with one spectrum each of MoSSe, WSSe, PtTe₂, phosphorene, arsenene and PbI₂ (such as that of Sakano et al.), was worse: their hole barriers were 0.38 eV off (0.73 for phosphorene), and a change of channel 0.41 eV, against 0.73 for predicting none. Beyond those, only the dichalcogenides of Mo and W, PtSe₂, InSe and GaSe were compared. The other properties, the metallic compounds and most of the other contacts weren't.", "properties": {"electron barrier": {"bar": "missed, with an error of 0.23 eV in a change of contact in spectra, against 0.20 for predicting no change, though it met the bar in devices and, over all the spectra, for a change of channel", "least_change_taken_as_resolved": "0.45 eV"}, "hole barrier": {"bar": "missed, with an error of 0.23 eV in a change of contact in spectra, against 0.20 for predicting no change, though it met the bar in devices and, over all the spectra, for a change of channel", "least_change_taken_as_resolved": "0.45 eV"}}, "failed": {"a barrier's change between two contacts, against spectra": "an error in a change of 0.23 eV, against a bar of 0.40 and 0.20 for predicting no change, though it beat that against devices"}}, "limits": "This is an ideal, clean and static contact to an undoped sheet, unlike a metal that is evaporated straight onto one. The free sheet's edges are moved rigidly, which leaves out the contact's screening of the gap and the mixing of their states. Barriers read from transistors can be far lower. Only pure Fe, Co and Ni have spin, and no charge density wave is looked for, though a contact's free top layer can relax into one. The sheet can shift one thin slab's work function by up to about 0.3 eV.", "definitions": "The electron barrier is the sheet's conduction edge less the Fermi level, and the hole barrier the Fermi level less its valence edge. The spacing is between the two facing planes of atoms. The work of separation parts the two without letting either relax.", "free_sheet": {"structure": "MoSi₂N₄ type (α₁)", "lattice_A": [2.889, 2.889], "ionisation_energy_eV": 5.873, "electron_affinity_eV": 3.496}, "values": {"electron_barrier_eV": 0.871, "hole_barrier_eV": 1.506, "work_function_of_slab_underside_eV": 4.577, "vacuum_level_change_on_adding_sheet_eV": -0.211, "rigid_work_of_separation_J_per_m2": 0.262, "spacing_between_outer_planes_A": 3.426}, "cells": [{"contact_thickness": "6 planes", "contact_strains": [0.0168, 0.0168], "area_A2": 50.61, "weight": 0.5, "values": {"electron_barrier_eV": 0.858, "hole_barrier_eV": 1.519, "work_function_of_slab_underside_eV": 4.564, "vacuum_level_change_on_adding_sheet_eV": -0.21, "rigid_work_of_separation_J_per_m2": 0.26, "spacing_between_outer_planes_A": 3.426}, "largest_force_eV_per_A": 0.002, "structure_from_learned_potential": {"cell_A": [[-1.445, 7.507, 0.0], [-5.779, -5.004, 0.0], [0.0, 0.0, 33.001]], "symbols": ["Mo", "N", "Si", "N", "N", "Si", "N", "Mo", "N", "Si", "N", "N", "Si", "N", "Mo", "N", "Si", "N", "N", "Si", "N", "Mo", "N", "Si", "N", "N", "Si", "N", "Mo", "N", "Si", "N", "N", "Si", "N", "Mo", "N", "Si", "N", "N", "Si", "N", "Mo", "N", "Si", "N", "N", "Si", "N", "As", "As", "As", "As", "As", "As", "As", "As", "As", "As", "As", "As", "As", "As", "As", "As", "As", "As", "As", "As", "As", "As", "As", "As"], "positions_A": [[-10.549, -3.084, 22.5], [-10.55, -1.415, 23.762], [-10.55, -1.416, 25.496], [-9.105, -2.249, 26.001], [-10.549, -1.415, 21.243], [-10.546, -1.412, 19.51], [-9.102, -2.244, 19.004], [-11.994, -0.582, 22.501], [-11.995, 1.088, 23.762], [-11.994, 1.087, 25.496], [-10.55, 0.253, 26.001], [-11.997, 1.09, 21.244], [-11.995, 1.089, 19.512], [-10.55, 0.257, 19.02], [-9.104, -0.581, 22.501], [-9.106, 1.088, 23.762], [-9.105, 1.087, 25.496], [-7.66, 0.253, 26.001], [-9.104, 1.09, 21.242], [-9.103, 1.089, 19.508], [-7.659, 0.256, 19.005], [-10.549, 1.922, 22.501], [-10.55, 3.59, 23.761], [-10.55, 3.589, 25.496], [-9.105, 2.755, 26.001], [-10.549, 3.591, 21.235], [-10.548, 3.591, 19.498], [-9.103, 2.755, 19.002], [-6.216, -0.581, 22.502], [-6.216, 1.088, 23.762], [-6.216, 1.087, 25.496], [-4.771, 0.253, 26.001], [-6.217, 1.089, 21.24], [-6.214, 1.09, 19.507], [-4.772, 0.253, 19.008], [-7.66, 1.921, 22.502], [-7.661, 3.59, 23.761], [-7.661, 3.589, 25.496], [-6.216, 2.755, 26.001], [-7.66, 3.589, 21.239], [-7.657, 3.588, 19.505], [-6.209, 2.757, 19.006], [-9.105, 4.423, 22.499], [-9.106, 6.092, 23.761], [-9.105, 6.091, 25.496], [-7.66, 5.258, 26.001], [-9.105, 6.094, 21.239], [-9.102, 6.094, 19.504], [-7.658, 5.256, 19.01], [-0.731, 3.752, 15.556], [-3.613, 1.24, 15.562], [-0.009, -0.007, 15.555], [-2.882, -2.518, 15.552], [-5.061, 2.906, 14.288], [-2.17, 5.415, 14.275], [-4.336, -0.845, 14.291], [-1.451, 1.663, 14.287], [-5.779, 0.834, 12.001], [-2.889, 3.336, 12.001], [-5.056, -2.919, 12.001], [-2.167, -0.417, 12.001], [-2.889, -2.502, 10.73], [-5.779, -5.004, 10.73], [-3.612, 1.251, 10.73], [-6.501, -1.251, 10.73], [-5.056, 2.919, 8.278], [-2.167, 5.421, 8.278], [-4.334, -0.834, 8.278], [-1.445, 1.668, 8.278], [-2.167, -0.417, 7.0], [-5.056, -2.919, 7.0], [-2.889, 3.336, 7.0], [-5.779, 0.834, 7.0]]}, "structure_after_dft": {"cell_A": [[-1.445, 7.507, 0.0], [-5.779, -5.004, 0.0], [0.0, 0.0, 33.001]], "symbols": ["Mo", "N", "Si", "N", "N", "Si", "N", "Mo", "N", "Si", "N", "N", "Si", "N", "Mo", "N", "Si", "N", "N", "Si", "N", "Mo", "N", "Si", "N", "N", "Si", "N", "Mo", "N", "Si", "N", "N", "Si", "N", "Mo", "N", "Si", "N", "N", "Si", "N", "Mo", "N", "Si", "N", "N", "Si", "N", "As", "As", "As", "As", "As", "As", "As", "As", "As", "As", "As", "As", "As", "As", "As", "As", "As", "As", "As", "As", "As", "As", "As", "As"], "positions_A": [[-10.554, -3.088, 22.447], [-10.554, -1.42, 23.692], [-10.554, -1.419, 25.426], [-9.11, -2.254, 25.922], [-10.553, -1.42, 21.205], [-10.553, -1.418, 19.472], [-9.11, -2.251, 18.972], [-11.999, -0.585, 22.448], [-11.999, 1.083, 23.692], [-11.999, 1.083, 25.426], [-10.554, 0.249, 25.923], [-12.0, 1.084, 21.206], [-12.0, 1.083, 19.473], [-10.556, 0.25, 18.985], [-9.109, -0.585, 22.448], [-9.11, 1.083, 23.692], [-9.11, 1.083, 25.426], [-7.665, 0.249, 25.922], [-9.108, 1.084, 21.203], [-9.11, 1.083, 19.469], [-7.666, 0.25, 18.97], [-10.554, 1.917, 22.447], [-10.554, 3.585, 23.691], [-10.554, 3.585, 25.426], [-9.11, 2.751, 25.922], [-10.554, 3.585, 21.199], [-10.555, 3.585, 19.463], [-9.109, 2.75, 18.97], [-6.221, -0.585, 22.448], [-6.22, 1.083, 23.692], [-6.22, 1.083, 25.426], [-4.775, 0.249, 25.922], [-6.221, 1.082, 21.203], [-6.22, 1.082, 19.468], [-4.778, 0.247, 18.972], [-7.665, 1.917, 22.448], [-7.665, 3.585, 23.692], [-7.665, 3.585, 25.426], [-6.22, 2.751, 25.923], [-7.665, 3.584, 21.203], [-7.664, 3.583, 19.469], [-6.217, 2.751, 18.978], [-9.11, 4.419, 22.446], [-9.11, 6.087, 23.692], [-9.11, 6.087, 25.426], [-7.665, 5.253, 25.923], [-9.11, 6.088, 21.202], [-9.109, 6.088, 19.467], [-7.664, 5.25, 18.978], [-0.727, 3.764, 15.548], [-3.61, 1.248, 15.558], [-0.007, -0.004, 15.548], [-2.878, -2.506, 15.542], [-5.057, 2.913, 14.282], [-2.165, 5.423, 14.26], [-4.332, -0.834, 14.282], [-1.446, 1.672, 14.282], [-5.779, 0.834, 12.065], [-2.889, 3.336, 12.065], [-5.056, -2.919, 12.065], [-2.167, -0.417, 12.065], [-2.889, -2.502, 10.81], [-5.779, -5.004, 10.81], [-3.612, 1.251, 10.81], [-6.501, -1.251, 10.81], [-5.056, 2.919, 8.592], [-2.167, 5.421, 8.592], [-4.334, -0.834, 8.592], [-1.445, 1.668, 8.592], [-2.167, -0.417, 7.318], [-5.056, -2.919, 7.318], [-2.889, 3.336, 7.318], [-5.779, 0.834, 7.318]]}}, {"contact_thickness": "8 planes", "contact_strains": [0.0168, 0.0168], "area_A2": 50.61, "weight": 0.5, "values": {"electron_barrier_eV": 0.885, "hole_barrier_eV": 1.492, "work_function_of_slab_underside_eV": 4.59, "vacuum_level_change_on_adding_sheet_eV": -0.211, "rigid_work_of_separation_J_per_m2": 0.264, "spacing_between_outer_planes_A": 3.427}, "largest_force_eV_per_A": 0.004, "structure_from_learned_potential": {"cell_A": [[-1.445, 7.507, 0.0], [-5.779, -5.004, 0.0], [0.0, 0.0, 36.707]], "symbols": ["Mo", "N", "Si", "N", "N", "Si", "N", "Mo", "N", "Si", "N", "N", "Si", "N", "Mo", "N", "Si", "N", "N", "Si", "N", "Mo", "N", "Si", "N", "N", "Si", "N", "Mo", "N", "Si", "N", "N", "Si", "N", "Mo", "N", "Si", "N", "N", "Si", "N", "Mo", "N", "Si", "N", "N", "Si", "N", "As", "As", "As", "As", "As", "As", "As", "As", "As", "As", "As", "As", "As", "As", "As", "As", "As", "As", "As", "As", "As", "As", "As", "As", "As", "As", "As", "As", "As", "As", "As", "As"], "positions_A": [[-10.559, -3.078, 26.207], [-10.56, -1.408, 27.468], [-10.56, -1.409, 29.202], [-9.115, -2.243, 29.707], [-10.559, -1.408, 24.95], [-10.556, -1.406, 23.217], [-9.112, -2.238, 22.711], [-12.004, -0.575, 26.208], [-12.005, 1.094, 27.468], [-12.005, 1.093, 29.202], [-10.56, 0.26, 29.707], [-12.007, 1.096, 24.951], [-12.005, 1.096, 23.219], [-10.56, 0.264, 22.727], [-9.114, -0.574, 26.208], [-9.116, 1.095, 27.468], [-9.116, 1.093, 29.202], [-7.671, 0.26, 29.707], [-9.114, 1.096, 24.948], [-9.113, 1.095, 23.215], [-7.669, 0.263, 22.712], [-10.56, 1.929, 26.207], [-10.56, 3.596, 27.467], [-10.56, 3.595, 29.202], [-9.115, 2.762, 29.707], [-10.56, 3.597, 24.941], [-10.558, 3.597, 23.204], [-9.112, 2.762, 22.709], [-6.227, -0.574, 26.208], [-6.226, 1.094, 27.468], [-6.226, 1.093, 29.202], [-4.781, 0.26, 29.707], [-6.227, 1.096, 24.946], [-6.224, 1.096, 23.213], [-4.782, 0.26, 22.714], [-7.67, 1.928, 26.208], [-7.671, 3.597, 27.468], [-7.671, 3.595, 29.202], [-6.226, 2.762, 29.707], [-7.67, 3.596, 24.946], [-7.667, 3.595, 23.212], [-6.219, 2.764, 22.713], [-9.115, 4.43, 26.206], [-9.117, 6.099, 27.468], [-9.116, 6.098, 29.202], [-7.671, 5.264, 29.707], [-9.116, 6.1, 24.945], [-9.112, 6.1, 23.211], [-7.668, 5.263, 22.717], [-0.732, 3.752, 19.266], [-3.615, 1.241, 19.27], [-0.01, -0.007, 19.265], [-2.883, -2.517, 19.262], [-5.062, 2.907, 17.996], [-2.17, 5.415, 17.984], [-4.338, -0.845, 18.0], [-1.451, 1.663, 17.995], [-5.779, 0.834, 15.722], [-2.889, 3.336, 15.722], [-5.056, -2.919, 15.722], [-2.167, -0.417, 15.722], [-2.889, -2.502, 14.448], [-5.779, -5.004, 14.448], [-3.612, 1.251, 14.448], [-6.501, -1.251, 14.448], [-5.056, 2.919, 11.873], [-2.167, 5.421, 11.873], [-4.334, -0.834, 11.873], [-1.445, 1.668, 11.873], [-2.167, -0.417, 10.603], [-5.056, -2.919, 10.603], [-2.889, 3.336, 10.603], [-5.779, 0.834, 10.603], [-2.889, -2.502, 8.277], [-5.779, -5.004, 8.277], [-3.612, 1.251, 8.277], [-6.501, -1.251, 8.277], [-1.445, 1.668, 7.0], [-4.334, -0.834, 7.0], [-2.167, 5.421, 7.0], [-5.056, 2.919, 7.0]]}, "structure_after_dft": {"cell_A": [[-1.445, 7.507, 0.0], [-5.779, -5.004, 0.0], [0.0, 0.0, 36.707]], "symbols": ["Mo", "N", "Si", "N", "N", "Si", "N", "Mo", "N", "Si", "N", "N", "Si", "N", "Mo", "N", "Si", "N", "N", "Si", "N", "Mo", "N", "Si", "N", "N", "Si", "N", "Mo", "N", "Si", "N", "N", "Si", "N", "Mo", "N", "Si", "N", "N", "Si", "N", "Mo", "N", "Si", "N", "N", "Si", "N", "As", "As", "As", "As", "As", "As", "As", "As", "As", "As", "As", "As", "As", "As", "As", "As", "As", "As", "As", "As", "As", "As", "As", "As", "As", "As", "As", "As", "As", "As", "As", "As"], "positions_A": [[-10.567, -3.084, 26.088], [-10.567, -1.415, 27.334], [-10.567, -1.415, 29.068], [-9.122, -2.249, 29.564], [-10.566, -1.415, 24.847], [-10.566, -1.414, 23.114], [-9.122, -2.246, 22.613], [-12.012, -0.581, 26.09], [-12.012, 1.087, 27.334], [-12.012, 1.087, 29.068], [-10.567, 0.253, 29.564], [-12.013, 1.088, 24.847], [-12.013, 1.087, 23.114], [-10.569, 0.254, 22.626], [-9.122, -0.581, 26.089], [-9.122, 1.088, 27.334], [-9.122, 1.087, 29.068], [-7.678, 0.253, 29.564], [-9.121, 1.088, 24.845], [-9.122, 1.088, 23.11], [-7.678, 0.254, 22.611], [-10.567, 1.922, 26.088], [-10.567, 3.589, 27.333], [-10.567, 3.589, 29.068], [-9.122, 2.755, 29.564], [-10.567, 3.589, 24.841], [-10.568, 3.59, 23.104], [-9.122, 2.755, 22.611], [-6.234, -0.581, 26.09], [-6.233, 1.087, 27.334], [-6.233, 1.087, 29.068], [-4.788, 0.253, 29.564], [-6.234, 1.086, 24.844], [-6.233, 1.087, 23.11], [-4.79, 0.251, 22.614], [-7.678, 1.921, 26.089], [-7.678, 3.589, 27.334], [-7.678, 3.589, 29.068], [-6.233, 2.755, 29.564], [-7.678, 3.588, 24.845], [-7.677, 3.588, 23.11], [-6.23, 2.756, 22.62], [-9.123, 4.423, 26.088], [-9.123, 6.091, 27.333], [-9.122, 6.091, 29.068], [-7.678, 5.258, 29.564], [-9.122, 6.092, 24.843], [-9.122, 6.092, 23.108], [-7.677, 5.255, 22.619], [-0.728, 3.764, 19.189], [-3.61, 1.248, 19.199], [-0.007, -0.005, 19.189], [-2.878, -2.506, 19.182], [-5.057, 2.913, 17.925], [-2.165, 5.423, 17.903], [-4.332, -0.834, 17.925], [-1.447, 1.672, 17.925], [-5.779, 0.834, 15.704], [-2.889, 3.336, 15.704], [-5.056, -2.919, 15.704], [-2.167, -0.417, 15.704], [-2.889, -2.502, 14.448], [-5.779, -5.004, 14.448], [-3.612, 1.251, 14.448], [-6.501, -1.251, 14.448], [-5.056, 2.919, 12.24], [-2.167, 5.421, 12.24], [-4.334, -0.834, 12.24], [-1.445, 1.668, 12.24], [-2.167, -0.417, 10.984], [-5.056, -2.919, 10.984], [-2.889, 3.336, 10.984], [-5.779, 0.834, 10.984], [-2.889, -2.502, 8.76], [-5.779, -5.004, 8.76], [-3.612, 1.251, 8.76], [-6.501, -1.251, 8.76], [-1.445, 1.668, 7.489], [-4.334, -0.834, 7.489], [-2.167, 5.421, 7.489], [-5.056, 2.919, 7.489]]}}], "run_times": ["starting structure from the learned potential PET-MAD, 2 runs (73 to 81 atoms): 75 to 76 s each on 16 vCPUs (AMD EPYC).", "r²SCAN+rVV10 relaxation in our DFT code, 2 runs (73 to 81 atoms): 681 to 1,061 s each on 16 vCPUs (AMD EPYC, Intel Xeon).", "r²SCAN+rVV10 single point in our DFT code, 2 runs (73 to 81 atoms): 111 to 497 s each on 60 vCPUs (AMD EPYC, Intel Xeon).", "r²SCAN+rVV10 single points on the whole and its two parts in our DFT code, 2 runs (73 to 81 atoms): 152 to 192 s each on 16 vCPUs (AMD EPYC, Intel Xeon)."]}